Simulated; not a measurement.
{"material": "amorphous Al₀.₅Ca₀.₅O₀.₇₆N₀.₃₃ on GaN", "family": "amorphous insulators on GaN and silicon carbide", "design": {"channel": "GaN", "host": "Ca", "guest": "Al", "share": 0.5, "nitrogen": 0.3}, "what": "one cell of amorphous Al₀.₅Ca₀.₅O₀.₇₆N₀.₃₃", "formula": "Al29Ca29N19O44", "method": "Quenched from the melt with the learned potential PET-MAD, which also gave the vibrations, and relaxed with its cell in r²SCAN (our DFT code). The gap with vibrations is from one snapshot, so its difference from the gap at rest is noisy. A gap is at Γ. It passes over one filled level for every 20 anions, and up to as many empty ones that are spread over fewer than ten atoms. Our DFT code is version 0.2.0, and VASP is version 6.6.1, in our patched build r10. PET-MAD gives forces in two ways, as the gradient of its energy and by a quicker direct prediction, which needn't agree with it. This cell was quenched with the gradient, and the glasses in the method's own check against measurements with the direct forces. The optical permittivity is from r²SCAN in VASP.", "check_against_measurements": {"summary": "Barriers for holes were compared with 18 photoemission values from three groups, mostly of simple oxides on GaN. A change of insulator within one group's values was 0.63 eV off, against 1.03 eV for predicting no change, but among the metal oxides alone it was hardly better than predicting no change. Barriers for electrons failed the same check (1.6 eV off, no better than no change), and oxynitrides, the interface's own dipole and the other properties are unchecked.", "properties": {"barrier for holes": {"bar": "missed, with an error in a change of 0.63 eV, where 0.5 was allowed and predicting no change gives 1.03", "least_change_taken_as_resolved": "0.65 eV"}}, "failed": {"barrier for electrons": "an error in a change of 1.63 eV, against a bar of 0.50 and 1.60 for predicting no change"}}, "known_limit": "Against 12 measured cases on GaN and SiC, ten of this method's conduction edges were within about 0.8 eV, as often high as low. MgO's was about 3 eV too low, and that of an oxide of Al and Ti 1.5 eV too high. So a change in the barrier for electrons between insulators was no better than predicting none.", "caveats": ["By our own rule, a cell is partly crystallised if its cations' strongest Bragg peak is over half a perfect crystal's. Glassy ones have 0.15 to 0.4 of it, and some lie between.", "The hybrid's gaps of these glasses can miss those of real films by about 2 eV either way. Silica's is 9.9 eV against a measured 8.9 (Afanas'ev and Stesmans, 2000), and MgO's barriers on GaN are 2.3 eV for holes and 0.1 for electrons, against a measured 1.2 and 2.8 (Supardan and colleagues, 2019)."], "quench_ps": 13.8, "partly_crystallised": false, "density_g_cm3": 2.865, "optical_permittivity_zz": 3.417, "gap_ev": {"r2scan": 2.244, "hse06": 3.013, "dielectric_dependent_pbe0": 4.058, "dielectric_dependent_pbe0_with_vibrations": 4.267}, "cations": {"Al": {"anions_around": 4.0, "median_bond_angstrom": 1.814}, "Ca": {"anions_around": 5.276, "median_bond_angstrom": 2.383}}, "largest_force_left_ev_angstrom": 0.024, "structure_from_learned_potential": {"lattice_angstrom": [[11.945, 0.0, 0.0], [0.0, 11.945, 0.0], [0.0, 0.0, 11.945]], "sites_fractional": [["O", 0.6787, 0.6144, 0.9867], ["Ca", 0.4749, 0.6792, 0.2382], ["O", 0.5972, 0.7382, 0.4946], ["Ca", 0.1651, 0.5847, 0.8888], ["Ca", 0.5303, 0.6306, 0.8451], ["Al", 0.49, 0.8257, 0.5785], ["Al", 0.5303, 0.1485, 0.738], ["O", 0.7287, 0.3427, 0.8217], ["O", 0.2758, 0.4285, 0.5601], ["N", 0.1961, 0.7507, 0.9783], ["Al", 0.3426, 0.7223, 0.0257], ["Al", 0.7361, 0.3716, 0.3782], ["Ca", 0.4053, 0.4179, 0.7127], ["Ca", 0.8672, 0.63, 0.9362], ["Ca", 0.9158, 0.4222, 0.7826], ["O", 0.88, 0.0099, 0.862], ["Al", 0.6596, 0.7638, 0.9971], ["N", 0.8176, 0.3509, 0.5173], ["Al", 0.0867, 0.6244, 0.4009], ["Ca", 0.9877, 0.689, 0.6388], ["O", 0.0405, 0.2887, 0.9025], ["Al", 0.5326, 0.2574, 0.4888], ["Al", 0.3163, 0.388, 0.4187], ["Ca", 0.022, 0.1858, 0.2504], ["Al", 0.9245, 0.4435, 0.4485], ["O", 0.8155, 0.5019, 0.3621], ["Al", 0.2601, 0.1329, 0.3786], ["Ca", 0.4561, 0.6038, 0.5242], ["N", 0.5151, 0.2699, 0.6446], ["O", 0.5932, 0.393, 0.426], ["Ca", 0.9248, 0.9226, 0.0817], ["O", 0.061, 0.756, 0.4679], ["Al", 0.6812, 0.5154, 0.0956], ["N", 0.5635, 0.8534, 0.248], ["O", 0.5415, 0.9408, 0.4976], ["O", 0.5816, 0.1479, 0.1341], ["O", 0.4852, 0.341, 0.2078], ["Al", 0.4807, 0.8774, 0.1116], ["N", 0.5066, 0.7676, 0.0044], ["O", 0.1996, 0.1517, 0.2422], ["N", 0.218, 0.4109, 0.2996], ["O", 0.9592, 0.8038, 0.9162], ["Al", 0.0867, 0.3908, 0.0036], ["Al", 0.1321, 0.2698, 0.7855], ["Ca", 0.6728, 0.4154, 0.6484], ["Ca", 0.9324, 0.834, 0.3603], ["O", 0.119, 0.9816, 0.9899], ["Ca", 0.2584, 0.0377, 0.8575], ["O", 0.2185, 0.661, 0.3324], ["O", 0.1182, 0.1289, 0.7569], ["O", 0.9046, 0.1168, 0.1216], ["O", 0.8262, 0.5166, 0.1197], ["Al", 0.6133, 0.2873, 0.1663], ["O", 0.6596, 0.3709, 0.0443], ["Ca", 0.2427, 0.8312, 0.4259], ["Al", 0.7221, 0.8294, 0.2286], ["Ca", 0.4921, 0.0534, 0.355], ["N", 0.0362, 0.5258, 0.5118], ["N", 0.0193, 0.5727, 0.2671], ["O", 0.8436, 0.5846, 0.7442], ["O", 0.5333, 0.7933, 0.7165], ["Ca", 0.1333, 0.7111, 0.1628], ["O", 0.545, 0.5415, 0.6807], ["Al", 0.144, 0.4821, 0.6105], ["Al", 0.3628, 0.5025, 0.0012], ["O", 0.2801, 0.2823, 0.7878], ["O", 0.3437, 0.8287, 0.1474], ["O", 0.0054, 0.5001, 0.9428], ["N", 0.3811, 0.2363, 0.4252], ["O", 0.3586, 0.1883, 0.0039], ["O", 0.7437, 0.8498, 0.0846], ["Ca", 0.7397, 0.0995, 0.2619], ["O", 0.314, 0.9974, 0.353], ["N", 0.3371, 0.5914, 0.1258], ["N", 0.65, 0.1626, 0.4469], ["Al", 0.6033, 0.3374, 0.9072], ["Al", 0.5228, 0.4467, 0.3022], ["Ca", 0.734, 0.9784, 0.5692], ["O", 0.3552, 0.6141, 0.8979], ["Al", 0.3385, 0.3092, 0.9216], ["N", 0.7404, 0.2945, 0.2478], ["O", 0.0797, 0.3634, 0.6845], ["N", 0.8626, 0.8451, 0.6714], ["O", 0.4093, 0.0635, 0.7519], ["Ca", 0.3118, 0.1743, 0.6182], ["Al", 0.0719, 0.4258, 0.2669], ["Al", 0.8516, 0.8685, 0.8221], ["O", 0.6029, 0.5391, 0.216], ["Ca", 0.3028, 0.291, 0.1699], ["Al", 0.7748, 0.2047, 0.523], ["Al", 0.8679, 0.5812, 0.247], ["Al", 0.6153, 0.8537, 0.3998], ["O", 0.5669, 0.1885, 0.8927], ["O", 0.819, 0.7189, 0.2503], ["N", 0.2384, 0.4051, 0.9911], ["Ca", 0.2775, 0.75, 0.7257], ["Al", 0.2889, 0.5439, 0.2678], ["O", 0.9956, 0.3373, 0.3639], ["N", 0.3551, 0.7655, 0.5574], ["Al", 0.4956, 0.1305, 0.0149], ["N", 0.8708, 0.1215, 0.6033], ["N", 0.4065, 0.5149, 0.3639], ["Ca", 0.7132, 0.7133, 0.6748], ["Ca", 0.8503, 0.3251, 0.0988], ["O", 0.1657, 0.1379, 0.4914], ["Al", 0.106, 0.8501, 0.913], ["Ca", 0.0078, 0.9905, 0.6758], ["O", 0.6406, 0.0515, 0.7252], ["O", 0.0399, 0.3481, 0.1379], ["Ca", 0.7807, 0.1479, 0.7835], ["Ca", 0.2146, 0.9703, 0.1669], ["O", 0.4702, 0.9894, 0.0145], ["O", 0.7222, 0.8026, 0.8665], ["Ca", 0.0194, 0.2385, 0.5428], ["Ca", 0.5495, 0.9262, 0.8395], ["Ca", 0.0021, 0.1144, 0.9513], ["O", 0.1488, 0.8851, 0.7742], ["O", 0.1591, 0.5964, 0.704], ["O", 0.0519, 0.8777, 0.2169], ["N", 0.4628, 0.4059, 0.9154], ["N", 0.7539, 0.916, 0.3575]]}, "structure_after_r2scan": {"lattice_angstrom": [[11.739, -0.189, 0.011], [-0.189, 12.383, 0.1], [0.011, 0.1, 11.627]], "sites_fractional": [["O", 0.6695, 0.6178, 0.9811], ["Ca", 0.477, 0.6784, 0.2494], ["O", 0.5852, 0.7405, 0.4837], ["Ca", 0.1641, 0.5795, 0.8959], ["Ca", 0.5326, 0.638, 0.8337], ["Al", 0.4845, 0.8238, 0.5725], ["Al", 0.5336, 0.1523, 0.7425], ["O", 0.732, 0.3455, 0.8218], ["O", 0.2764, 0.4358, 0.5633], ["N", 0.2017, 0.7475, 0.9649], ["Al", 0.3479, 0.717, 0.0191], ["Al", 0.7418, 0.365, 0.3748], ["Ca", 0.4068, 0.416, 0.7139], ["Ca", 0.865, 0.6285, 0.929], ["Ca", 0.9108, 0.4252, 0.7698], ["O", 0.8845, 0.0015, 0.8552], ["Al", 0.6592, 0.7629, 0.9911], ["N", 0.8174, 0.3479, 0.5231], ["Al", 0.0891, 0.6222, 0.4012], ["Ca", 0.9924, 0.6896, 0.6398], ["O", 0.0357, 0.2801, 0.9095], ["Al", 0.5302, 0.2588, 0.4888], ["Al", 0.3154, 0.3885, 0.4218], ["Ca", 0.0076, 0.1949, 0.2507], ["Al", 0.9247, 0.4429, 0.4539], ["O", 0.8159, 0.4974, 0.3622], ["Al", 0.252, 0.1319, 0.3842], ["Ca", 0.4299, 0.6077, 0.5288], ["N", 0.5177, 0.2721, 0.6483], ["O", 0.598, 0.3876, 0.4246], ["Ca", 0.9357, 0.9112, 0.088], ["O", 0.0644, 0.7483, 0.4658], ["Al", 0.6749, 0.5212, 0.0922], ["N", 0.5654, 0.8488, 0.2413], ["O", 0.5421, 0.9392, 0.4957], ["O", 0.5781, 0.152, 0.1405], ["O", 0.4919, 0.3431, 0.2113], ["Al", 0.4755, 0.8749, 0.1099], ["N", 0.504, 0.7766, 0.9946], ["O", 0.1878, 0.1529, 0.247], ["N", 0.2185, 0.4103, 0.2982], ["O", 0.9607, 0.7975, 0.9078], ["Al", 0.0857, 0.385, 0.0019], ["Al", 0.1297, 0.2677, 0.7903], ["Ca", 0.6702, 0.4225, 0.6415], ["Ca", 0.9336, 0.8382, 0.3758], ["O", 0.1167, 0.9695, 0.9937], ["Ca", 0.2586, 0.0359, 0.8636], ["O", 0.2281, 0.6541, 0.3367], ["O", 0.118, 0.1302, 0.7658], ["O", 0.9086, 0.0918, 0.1284], ["O", 0.8227, 0.5317, 0.1157], ["Al", 0.619, 0.2875, 0.1697], ["O", 0.6591, 0.3792, 0.0459], ["Ca", 0.2402, 0.8311, 0.4159], ["Al", 0.7271, 0.8253, 0.2283], ["Ca", 0.4934, 0.0597, 0.359], ["N", 0.0345, 0.5276, 0.5172], ["N", 0.0237, 0.5707, 0.2636], ["O", 0.8391, 0.5859, 0.7359], ["O", 0.5326, 0.7952, 0.7124], ["Ca", 0.1476, 0.7177, 0.1649], ["O", 0.5421, 0.545, 0.6723], ["Al", 0.1435, 0.4832, 0.6158], ["Al", 0.3669, 0.5002, 0.9992], ["O", 0.2801, 0.2812, 0.7901], ["O", 0.3371, 0.8226, 0.1504], ["O", 0.9978, 0.4874, 0.9407], ["N", 0.373, 0.2392, 0.4282], ["O", 0.3542, 0.1888, 0.0102], ["O", 0.7522, 0.837, 0.0806], ["Ca", 0.7444, 0.0949, 0.2482], ["O", 0.311, 0.0051, 0.3547], ["N", 0.3421, 0.5911, 0.1228], ["N", 0.6448, 0.1643, 0.4472], ["Al", 0.6038, 0.3392, 0.907], ["Al", 0.5261, 0.4487, 0.3046], ["Ca", 0.7344, 0.9831, 0.5679], ["O", 0.3587, 0.609, 0.8932], ["Al", 0.339, 0.3084, 0.9264], ["N", 0.756, 0.2909, 0.2418], ["O", 0.0804, 0.3615, 0.6875], ["N", 0.867, 0.8465, 0.6556], ["O", 0.4104, 0.0668, 0.7558], ["Ca", 0.3095, 0.1725, 0.6267], ["Al", 0.0708, 0.4277, 0.2668], ["Al", 0.8553, 0.8653, 0.8126], ["O", 0.6031, 0.5444, 0.2179], ["Ca", 0.3046, 0.2882, 0.1799], ["Al", 0.7705, 0.2064, 0.5278], ["Al", 0.8688, 0.5861, 0.2496], ["Al", 0.613, 0.8582, 0.3943], ["O", 0.5662, 0.194, 0.898], ["O", 0.8225, 0.7193, 0.2637], ["N", 0.2393, 0.403, 0.9925], ["Ca", 0.2755, 0.7537, 0.7344], ["Al", 0.2909, 0.5403, 0.267], ["O", 0.9964, 0.3421, 0.371], ["N", 0.3443, 0.7697, 0.5567], ["Al", 0.4908, 0.1303, 0.0191], ["N", 0.8707, 0.1244, 0.6028], ["N", 0.4091, 0.5112, 0.3674], ["Ca", 0.7126, 0.7156, 0.6586], ["Ca", 0.8516, 0.356, 0.0799], ["O", 0.1579, 0.1283, 0.5025], ["Al", 0.1083, 0.8466, 0.9086], ["Ca", 0.0169, 0.9977, 0.6679], ["O", 0.642, 0.0575, 0.7304], ["O", 0.034, 0.3499, 0.14], ["Ca", 0.7896, 0.1454, 0.7882], ["Ca", 0.216, 0.9766, 0.173], ["O", 0.4615, 0.9928, 0.0201], ["O", 0.723, 0.7978, 0.8561], ["Ca", 0.0203, 0.2416, 0.5432], ["Ca", 0.5445, 0.9265, 0.8359], ["Ca", 0.0041, 0.1045, 0.9547], ["O", 0.1539, 0.892, 0.77], ["O", 0.1601, 0.5942, 0.709], ["O", 0.0646, 0.87, 0.2289], ["N", 0.4639, 0.4048, 0.9152], ["N", 0.7558, 0.9192, 0.3528]]}, "run_times": ["r²SCAN and HSE06 on the channel's crystal in our DFT code (4 atoms): 11 s on 16 vCPUs (Intel Xeon).", "melt and quench of the insulator on the channel with PET-MAD, 10 runs (305 atoms): 1,135 to 1,772 s each on 16 vCPUs (AMD EPYC, Intel Xeon).", "r²SCAN relaxation of the stack in our DFT code, 10 runs (395 atoms): 508 to 1,589 s each on 16 vCPUs (AMD EPYC, Intel Xeon).", "melt, quench and vibrations of the glass with PET-MAD, on its energy's gradient, 6 runs (121 atoms): 3,616 to 4,024 s each on 4 vCPUs (AMD EPYC).", "r²SCAN relaxation of the glass in our DFT code, 6 runs (121 atoms): 118 to 326 s each on 16 vCPUs (AMD EPYC, Intel Xeon).", "levels of the glass in our DFT code, once with HSE06 and twice with dielectric-dependent PBE0, 6 runs (121 atoms): 220 to 480 s each on 16 vCPUs (AMD EPYC, Intel Xeon)."]}